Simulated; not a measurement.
{"formula": "Ti6BiSb", "space_group": "Amm2", "property": "electric field gradients and quadrupole couplings", "method": {"name": "r²SCAN", "program": "dft", "known_error": "In our tests on 74 crystals, none a known magnet or with a U, 83 quadrupole couplings lay typically 10% from the measured ones, but small ones can be far off, and in four salts with nearly degenerate d orbitals Fe's Mössbauer splittings were mostly 1.6 to 3 times too large."}, "notes": ["The gradients are for atoms at rest. Vzz is the tensor's principal value of largest size. A coupling is the size of eQVzz/h, for the isotope's tabulated quadrupole moment Q (Stone, IAEA, INDC(NDS)-0833, 2021, and for Bi arXiv:2503.19488). A site's number counts its element's sites in the structure's order. The gradients are calculated with harder PAW data than usual, which can change the gradients at elements other than Bi by about a tenth.", "Spin–orbit coupling is left out, which can move the gradients at and beside Bi and Sb. In our tests it moved some heavy elements' by next to nothing, and Bi's in Bi₂Se₃ by over half.", "The remaining notes are on the crystal's structure and ground state.", "r²SCAN can give a metal moments that are too large, or that the real one lacks, and can choose the wrong order."], "caution": "Some of these results are doubtful; see the notes after them.", "values": {"sites": {"Ti1": {"Vzz_1e21_V_per_m2": 2.2, "asymmetry": 0.14, "isotope": "49Ti", "quadrupole_coupling_size_MHz": 13.1, "highest_NQR_line_MHz": 2.8}, "Ti2": {"Vzz_1e21_V_per_m2": 1.55, "asymmetry": 0.01, "isotope": "49Ti", "quadrupole_coupling_size_MHz": 9.27, "highest_NQR_line_MHz": 1.99}, "Ti3": {"Vzz_1e21_V_per_m2": 4.98, "asymmetry": 0.7, "isotope": "49Ti", "quadrupole_coupling_size_MHz": 29.7, "highest_NQR_line_MHz": 6.05}, "Ti4": {"Vzz_1e21_V_per_m2": 4.09, "asymmetry": 0.75, "isotope": "49Ti", "quadrupole_coupling_size_MHz": 24.4, "highest_NQR_line_MHz": 4.92}, "Bi": {"Vzz_1e21_V_per_m2": 7.31, "asymmetry": 0.24, "Vzz_axis": "towards a neighbouring Ti", "isotope": "209Bi", "quadrupole_coupling_size_MHz": 74.5, "highest_NQR_line_MHz": 12.4}, "Sb": {"Vzz_1e21_V_per_m2": 3.7, "asymmetry": 0.27, "isotope": "121Sb", "quadrupole_coupling_size_MHz": 48.6, "highest_NQR_line_MHz": 14.4}}}, "structure": {"cell": {"a": 4.778, "b": 6.21, "c": 9.827}, "sites": [["Ti", "2a", 0, 0, 0], ["Ti", "2b", 0.5, 0, 0.2598], ["Ti", "4d", 0, 0.2349, 0.724], ["Ti", "4e", 0.5, 0.242, 0.5384], ["Bi", "2a", 0, 0, 0.4615], ["Sb", "2b", 0.5, 0, 0.7985]], "relaxed_in": "r²SCAN", "starting_structure": "a calculated one from the Alexandria database"}, "ground_state": {"method": "r²SCAN", "program": "dft", "energy_above_hull_meV_per_atom": 27, "magnetic_order": "antiferromagnetic"}, "notes_on_the_results": {"notes": ["By Löwdin's projections, Bi's p orbital along the axis of Vzz holds 1.29 electrons, and the two across it 1.31 each on average. These counts move charge from anions to cations, so they compare only between sites with like neighbours, and to about 0.03 electron. In our tests an imbalance of under 0.2 electron followed the gradient poorly.", "At Ti1, Ti2, Ti3, Ti4 and Sb, a coarser mesh of k-points may change the gradient by up to a quarter, or by 0.04 × 10²¹ V/m² where it is small.", "The gradients are those of the magnetic state, whose order, uneven filling of the orbitals or slight distortion can give a site a gradient or an asymmetry that the structure's symmetry forbids. Where it makes a site's atoms differ, the largest is given. Vzz runs from +3.94 to +4.98 at Ti3 and from +3.05 to +4.09 at Ti4. An NQR line leaves out the hyperfine field of that order, which would split it.", "The remaining notes are on the crystal's structure and ground state.", "Another structure of this formula, one from our own calculations in space group F4_132, lies 18 meV per atom below the crystal.", "In its magnetic order, a distortion strains the crystal by up to 1.2% and shifts atoms by up to 0.05 Å, which is averaged out in the structure that is given."]}, "run_times": {"this_property": ["r²SCAN single point with electric field gradients, 2 runs (16 atoms, spin-polarised, 800 eV cutoff): 6.1 min (320 k-points) and 17 min (630 k-points) on 16 vCPUs (AMD EPYC).", "r²SCAN single point (16 atoms, 336 k-points, spin-polarised): 5.5 min on 16 vCPUs (AMD EPYC).", "Together these used 7.5 vCPU-hours."]}}